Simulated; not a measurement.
{"formula": "Al2Si4O10(O2)", "space_group": "P-1", "property": "a calculation that gave no result", "of": {"calculation": "a search for hops corrected by DFT", "settings": {"ion": "Al", "by": "vacancy", "directions": 1}}, "method": {"name": "a search for hops corrected by DFT, for the crystal as relaxed in r²SCAN+rVV10", "program": "UPET 0.3.1, and the DFT code"}, "notes": ["The remaining notes are on the crystal's structure and ground state.", "The gap in r²SCAN+rVV10 is typically 20 to 30% too narrow, by our tests."], "structure": {"cell": {"a": 5.214, "b": 5.222, "c": 9.274, "alpha": 85.96, "beta": 79.53, "gamma": 60.08}, "sites": [["Al", "2i", 0.1857, 0.1854, -0.0002], ["Si", "2i", 0.2394, 0.5065, 0.7033], ["Si", "2i", 0.4151, 0.1499, 0.2978], ["O", "2i", 0.0569, 0.9217, 0.072], ["O", "2i", 0.0624, 0.2839, 0.3643], ["O", "2i", 0.1394, 0.4959, 0.8802], ["O", "2i", 0.3937, 0.174, 0.6367], ["O", "2i", 0.4724, 0.6288, 0.6655], ["O", "2i", 0.4591, 0.1028, 0.1205]], "relaxed_in": "r²SCAN+rVV10", "starting_structure": "a calculated one from the Alexandria database"}, "ground_state": {"method": "r²SCAN+rVV10", "program": "dft", "energy_above_hull_meV_per_atom": 82, "magnetic_order": "none"}, "notes_on_the_results": {"notes": ["No barrier is given for Al by vacancies, since DFT didn't settle the saddle in 10 steps from the learned potential's structure. The search ran in the learned potential PET-OMat, in a supercell of 72 atoms that repeats every 10.3 Å, with the crystal's lattice held. The vacancy is made by removing Al³⁺, against a uniform background charge. A real vacancy may take a lower charge than that. Energies are counted from the vacancy's lowest form, and the potential's values, in the same supercell, are in brackets. Those values and all of the potential's other figures below come from structures that the potential relaxed and DFT didn't. The hops calculated in r²SCAN+rVV10 are one of 2.86 Å in the ab plane, with its saddle at 1.06 eV (1.12); another of 2.86 Å in the ab plane, at 1.27 eV (0.97). DFT's steps broke off before they had settled the saddle at 1.27 eV, so that energy is only the last step's, and is no result. The potential's own energies, on structures that it relaxed and DFT didn't, give 1.12 eV in this supercell. Taken as they stand, DFT's give a path along [1 −1 0] at 1.27 eV. That figure comes from a run that broke down, so it is no result. Within one search, any second potential only recalculates the energies, with no atom moved, and its figures aren't given here."]}, "run_times": {"this_calculation": ["The learned potential PET-MAD, relaxations and nudged elastic bands for a vacancy's hops, then single points of the smaller cell in PET-OMat (71 atoms, at least 1 path, minima and saddles relaxed again with 287 atoms): 59 min on 16 vCPUs (AMD EPYC).", "The learned potential PET-OMat, relaxations and nudged elastic bands for a vacancy's hops, then single points of the smaller cell in PET-MAD (71 atoms, at least 3 paths, minima and saddles relaxed again with 287 atoms): 42 min on 16 vCPUs (AMD EPYC).", "The learned potential PET-OMat, finite-difference Hessian to precondition DFT's steps, 3 runs (71 atoms): 53 to 59 s each on 4 vCPUs (AMD EPYC), summing to 2.8 min.", "r²SCAN+rVV10 single point, 29 runs (71 atoms, 1 k-point, charged cell): 12 to 25 s each on 4 vCPUs (AMD EPYC), summing to 9.2 min.", "Together these used 28 vCPU-hours."]}}